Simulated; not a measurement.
{"formula": "AcGeMoO6", "space_group": "P312", "property": "band gap", "method": {"name": "HSE06, without phonons or spin–orbit coupling", "program": "dft", "known_error": "In our one test on a magnet of a 4d or 5d metal HSE06's gap was about 2 eV wider than the measured one, and in 44 magnetic insulators of 3d metals it missed by 0.7 eV on average."}, "notes": ["Whether the gap is direct is judged in the zone of the magnetic cell, which is twice as large as the crystal's primitive cell and folds its bands.", "Spin–orbit coupling, which is left out, may change this gap.", "An atomic sphere holds only a third to three quarters of a 4d or 5d ion's spin.", "The remaining notes are on the crystal's structure and ground state.", "The gap in r²SCAN+U may be too narrow, but a U on Mo or W can also open a gap in a crystal that is really a metal.", "r²SCAN+U can choose the wrong magnetic order, or give one to a crystal that really has none.", "A U can give moments to a compound with one d electron that really has none, as it does the metal SrVO₃, and VO₂, whose ions really pair."], "caution": "Some of these results are doubtful; see the notes after them.", "values": {"band_gap_eV": 2.0, "gap_type": "indirect", "least_direct_gap_eV": 2.06, "band_gap_with_spin_orbit_eV": null, "sizes_of_the_largest_moments_within_atomic_spheres_μB": {"Mo": 0.54}}, "structure": {"cell": {"a": 5.174, "c": 5.308}, "sites": [["Ac", "1a", 0, 0, 0], ["Ge", "1d", "1/3", "2/3", 0.5], ["Mo", "1f", "2/3", "1/3", 0.5], ["O", "6l", 0.0106, 0.395, 0.2961]], "relaxed_in": "r²SCAN+U (U = 2.7 eV on Mo)", "starting_structure": "a calculated one from the Alexandria database"}, "ground_state": {"method": "r²SCAN+U", "program": "dft", "energy_above_hull_meV_per_atom": 35, "band_gap_eV": 1.66, "band_gap_with_spin_orbit_eV": 1.64, "magnetic_order": "antiferromagnetic"}, "notes_on_the_results": {"notes": ["HSE06 can hold up moments and open a false gap in a compound of a 4d or 5d metal that is really a metal, as many ruthenates and molybdates are.", "HSE06 with spin–orbit coupling isn't set up here for magnets. The change that the coupling makes in r²SCAN+U would leave a gap of 1.98 eV, but what it does to this partly filled shell there needn't hold in HSE06."]}, "run_times": {"this_property": ["HSE06 single point, 2 runs (18 atoms, 32 k-points, spin-polarised): 51 to 64 s each on 16 vCPUs (Intel Xeon).", "PBEsol+U single point, 2 runs (18 atoms, 12 k-points, spin-polarised): 34 to 40 s each on 4 vCPUs (Intel Xeon).", "PBEsol+U search for the lowest filling of the orbitals (18 atoms, 12 k-points, spin-polarised, light settings): 78 s on 4 vCPUs (Intel Xeon).", "Together these used 41 vCPU-minutes."]}}